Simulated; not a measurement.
{"formula": "NbRuSb", "space_group": "F-43m", "property": "point defect", "of": {"defect": "Sn on Sb's site"}, "method": {"name": "HSE06 supercell at one k-point, with the atoms held where r²SCAN left them after a search in PBEsol, and corrected for its size", "program": "VASP 6.6.1, with our DFT code for the band gap and the permittivities, and pydefect 0.10.1 for the correction", "known_error": "Only two deep acceptors' levels were checked, which were 0.06 and 0.13 eV deeper than measured."}, "notes": ["Charges from +1 to −1 were calculated, in a supercell of 48 atoms whose images lie 10.7 Å apart. There, at one mean-value k-point, away from Γ, VASP relaxed six defect structures with PBEsol, and then, with r²SCAN, the best at each charge that the defect held. A relaxation stops, often at its first step in the second functional, once it is predicted to gain under 4 meV more in the first or 8 meV in the second, and that gain is counted. One that runs out of steps may have up to 50 meV left. The size correction (after Kumagai and Oba) uses a static permittivity of 35.", "This method can miss carriers that trap themselves on low-spin Co in its oxides, so it may miss one on Ru here, and a shallow level may in truth be deep.", "Only the nearest neighbours are listed, so longer bonds may be left out.", "A shallow level's depth isn't the hybrid's own, since the model takes its mass and permittivity from the study in r²SCAN."], "caution": "Some of these results are doubtful; see the notes after them.", "structure": {"cell": {"a": 6.162}, "sites": [["Nb", "4a", 0, 0, 0], ["Ru", "4c", 0.25, 0.25, 0.25], ["Sb", "4b", 0.5, 0.5, 0.5]], "relaxed_in": "r²SCAN", "starting_structure": "a calculated one from the Materials Project"}, "values": {"host_band_gap_eV": 1.02, "stable_charges": [0, -1], "transition_levels": [{"charges": "0/-1", "above_valence_band_eV": 0.0, "below_conduction_band_eV": 1.02, "kind": "shallow acceptor"}]}, "ground_state": {"method": "r²SCAN", "program": "our DFT code", "energy_above_hull_meV_per_atom": 0, "magnetic_order": "none"}, "notes_on_the_results": {"notes": ["VASP then ran HSE06 on two of the defect's structures and on the perfect cell, with the atoms held. Those are the states that were stable in r²SCAN or might become so, and the hybrid hasn't tested any other charge. The valence-band top is the perfect cell's highest level, moved by r²SCAN's step from its k-point to the true top, and the gap of 1.0 eV is HSE06's by our DFT code. These values leave out spin–orbit coupling, which narrows the ground state's gap by 0.02 eV.", "As the Fermi level rises through the gap, the defect's charge goes from 0 to −1. (0/−1) is shallow: no deeper state of its hole was found, and a hydrogen-like model with a calculated band mass of 0.73 free-electron masses binds it by under 0.01 eV. No positive state was found to be stable in the gap.", "Counting from the valence-band top, the study from r²SCAN's energies, in the same gap, has (0/−1) shallow, under 0.01 eV from the valence-band top by a hydrogen-like model.", "At a charge of −1, it has 4 Ru at 2.70 Å and 6 Nb at 3.07 Å, where Sb had 4 Ru at 2.67 Å and 6 Nb at 3.08 Å.", "In HSE06 some of the charge is in a band at a charge of 0, so that state is left out.", "These further numbers aren't settled. A state at a charge of 0 isn't counted, since some of the charge is in a band. If it is counted, then by HSE06's own states, at 0 and −1, (0/−1) lies 0.08 eV inside the valence band. The energy of so spread a hole depends on the cell. At its one k-point, the perfect crystal's highest filled level lies 0.36 eV below the valence-band top, and the hole gains up to 0.14 eV by exchange with itself.", "The remaining notes are on the crystal's structure and ground state.", "Without spin–orbit coupling, a narrow gap in r²SCAN of a compound of Sb, Te, Hg or Tl can be too wide as well as too narrow."]}, "run_times": {"this_property": ["Our DFT code, r²SCAN single point (3 atoms, 6×6×6 k-mesh): 6 s on 4 vCPUs (AMD EPYC).", "Our DFT code, HSE06 single point with band energies (3 atoms, 6×6×6 k-mesh, bands at 3 k-points): 20 s on 16 vCPUs (AMD EPYC).", "Our DFT code, r²SCAN single point with band energies (3 atoms, 7×7×7 k-mesh, bands at 4 k-points): 5 s on 4 vCPUs (AMD EPYC).", "Our DFT code, r²SCAN DFPT Γ-point phonons, permittivity and Born charges with their ground state (3 atoms, 6×6×6 k-mesh, further k-points of its own for the field's response): 14 s on 4 vCPUs (AMD EPYC).", "pydefect, finite-size charge corrections, 6 runs: 2 to 3 s each on 4 vCPUs (Intel Xeon), summing to 13 s.", "Its runs, timed or not, include those on the perfect crystal, and the semilocal search for the defect's structures."]}}